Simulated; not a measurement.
{"formula": "Li3Ta12O31", "space_group": "Pm", "property": "electric field gradients and quadrupole couplings", "method": {"name": "r²SCAN", "program": "dft", "known_error": "In our tests on 74 crystals, 83 quadrupole couplings of various elements lay typically 10% from the measured ones, and within 25% four times in five, though small ones can be far off."}, "notes": ["The gradients are for atoms at rest. Vzz is the tensor's principal value of largest size. A coupling is the size of eQVzz/h, for the isotope's tabulated quadrupole moment Q (Stone, IAEA, INDC(NDS)-0833, 2021). A site's number counts its element's sites in the structure's order.", "Spin–orbit coupling is left out, which can move the gradients at and beside Ta. In our tests it moved some heavy elements' by next to nothing, and Bi's in Bi₂Se₃ by over half."], "caution": "Some of these results are doubtful; see the notes after them.", "structure": {"cell": {"a": 8.974, "b": 3.874, "c": 16.893, "beta": 90.07}, "sites": [["Li", "1a", 0, 0, 0], ["Li", "1a", 0.0017, 0, 0.2299], ["Li", "1a", 0.3082, 0, 0.5029], ["Ta", "1b", 0.112, 0.5, 0.1146], ["Ta", "1b", 0.2027, 0.5, 0.6176], ["Ta", "1b", 0.3413, 0.5, 0.3054], ["Ta", "1b", 0.3431, 0.5, 0.923], ["Ta", "1b", 0.4766, 0.5, 0.114], ["Ta", "1b", 0.5514, 0.5, 0.4946], ["Ta", "1b", 0.5537, 0.5, 0.7327], ["Ta", "1b", 0.7576, 0.5, 0.2346], ["Ta", "1b", 0.758, 0.5, 0.9953], ["Ta", "1b", 0.8398, 0.5, 0.6141], ["Ta", "1b", 0.9689, 0.5, 0.4246], ["Ta", "1b", 0.9702, 0.5, 0.8072], ["O", "1a", 0.0947, 0, 0.1143], ["O", "1a", 0.2092, 0, 0.608], ["O", "1a", 0.3278, 0, 0.2984], ["O", "1a", 0.3429, 0, 0.9258], ["O", "1a", 0.4712, 0, 0.1133], ["O", "1a", 0.5323, 0, 0.4998], ["O", "1a", 0.7827, 0, 0.2303], ["O", "1a", 0.7823, 0, 0.9997], ["O", "1a", 0.8377, 0, 0.617], ["O", "1a", 0.9776, 0, 0.8023], ["O", "1a", 0.9833, 0, 0.4286], ["O", "1b", 0.0241, 0.5, 0.5416], ["O", "1b", 0.0274, 0.5, 0.6896], ["O", "1b", 0.1527, 0.5, 0.8701], ["O", "1b", 0.1561, 0.5, 0.3647], ["O", "1b", 0.2864, 0.5, 0.0391], ["O", "1b", 0.288, 0.5, 0.1869], ["O", "1b", 0.3352, 0.5, 0.5256], ["O", "1b", 0.353, 0.5, 0.6976], ["O", "1b", 0.4891, 0.5, 0.3865], ["O", "1b", 0.4933, 0.5, 0.8381], ["O", "1b", 0.5423, 0.5, 0.2338], ["O", "1b", 0.5428, 0.5, 0.9943], ["O", "1b", 0.6065, 0.5, 0.6163], ["O", "1b", 0.7055, 0.5, 0.1148], ["O", "1b", 0.7687, 0.5, 0.7346], ["O", "1b", 0.7693, 0.5, 0.4962], ["O", "1b", 0.8216, 0.5, 0.3426], ["O", "1b", 0.8211, 0.5, 0.8874], ["O", "1b", 0.9788, 0.5, 0.0252], ["O", "1b", 0.9794, 0.5, 0.204]], "relaxed_in": "r²SCAN", "starting_structure": "a calculated one from the Alexandria database"}, "values": {"sites": {"Li1": {"Vzz_1e21_V_per_m2": 0.16, "asymmetry": 0.97, "Vzz_axis": "at 71° to its shortest bond (to O)", "isotope": "7Li", "quadrupole_coupling_size_MHz": 0.157, "highest_NQR_line_MHz": 0.09}, "Li2": {"Vzz_1e21_V_per_m2": 0.16, "asymmetry": 0.98, "isotope": "7Li", "quadrupole_coupling_size_MHz": 0.154, "highest_NQR_line_MHz": 0.089}, "Li3": {"Vzz_1e21_V_per_m2": 0.17, "asymmetry": 0.66, "Vzz_axis": "at 59° to its shortest bond (to O)", "isotope": "7Li", "quadrupole_coupling_size_MHz": 0.169, "highest_NQR_line_MHz": 0.09}, "Ta1": {"Vzz_1e21_V_per_m2": 8.32, "asymmetry": 0.76, "isotope": "181Ta", "quadrupole_coupling_size_MHz": 637, "highest_NQR_line_MHz": 128}, "Ta2": {"Vzz_1e21_V_per_m2": -12.5, "asymmetry": 0.78, "isotope": "181Ta", "quadrupole_coupling_size_MHz": 961, "highest_NQR_line_MHz": 192}, "Ta3": {"Vzz_1e21_V_per_m2": -31.5, "asymmetry": 0.35, "isotope": "181Ta", "quadrupole_coupling_size_MHz": 2413, "highest_NQR_line_MHz": 511}, "Ta4": {"Vzz_1e21_V_per_m2": -36.2, "asymmetry": 0.07, "isotope": "181Ta", "quadrupole_coupling_size_MHz": 2776, "highest_NQR_line_MHz": 595}, "Ta5": {"Vzz_1e21_V_per_m2": -37.9, "asymmetry": 0.17, "isotope": "181Ta", "quadrupole_coupling_size_MHz": 2907, "highest_NQR_line_MHz": 621}, "Ta6": {"Vzz_1e21_V_per_m2": 29.4, "asymmetry": 0.24, "isotope": "181Ta", "quadrupole_coupling_size_MHz": 2254, "highest_NQR_line_MHz": 480}, "Ta7": {"Vzz_1e21_V_per_m2": 110, "asymmetry": 0.33, "isotope": "181Ta", "quadrupole_coupling_size_MHz": 8426, "highest_NQR_line_MHz": 1785}, "Ta8": {"Vzz_1e21_V_per_m2": 28.3, "asymmetry": 0.07, "isotope": "181Ta", "quadrupole_coupling_size_MHz": 2172, "highest_NQR_line_MHz": 465}, "Ta9": {"Vzz_1e21_V_per_m2": 27.0, "asymmetry": 0.06, "isotope": "181Ta", "quadrupole_coupling_size_MHz": 2070, "highest_NQR_line_MHz": 443}, "Ta10": {"Vzz_1e21_V_per_m2": -37.1, "asymmetry": 0.17, "isotope": "181Ta", "quadrupole_coupling_size_MHz": 2841, "highest_NQR_line_MHz": 607}, "Ta11": {"Vzz_1e21_V_per_m2": -32.4, "asymmetry": 0.55, "isotope": "181Ta", "quadrupole_coupling_size_MHz": 2482, "highest_NQR_line_MHz": 515}, "Ta12": {"Vzz_1e21_V_per_m2": -36.5, "asymmetry": 0.46, "isotope": "181Ta", "quadrupole_coupling_size_MHz": 2795, "highest_NQR_line_MHz": 586}, "O1": {"Vzz_1e21_V_per_m2": -1.59, "asymmetry": 0.52, "isotope": "17O", "quadrupole_coupling_size_MHz": 0.983, "highest_NQR_line_MHz": 0.281}, "O2": {"Vzz_1e21_V_per_m2": 1.56, "asymmetry": 0.61, "isotope": "17O", "quadrupole_coupling_size_MHz": 0.968, "highest_NQR_line_MHz": 0.273}, "O3": {"Vzz_1e21_V_per_m2": 1.25, "asymmetry": 0.6, "isotope": "17O", "quadrupole_coupling_size_MHz": 0.772, "highest_NQR_line_MHz": 0.218}, "O4": {"Vzz_1e21_V_per_m2": -1.09, "asymmetry": 0.26, "isotope": "17O", "quadrupole_coupling_size_MHz": 0.673, "highest_NQR_line_MHz": 0.199}, "O5": {"Vzz_1e21_V_per_m2": 0.65, "asymmetry": 0.91, "isotope": "17O", "quadrupole_coupling_size_MHz": 0.401, "highest_NQR_line_MHz": 0.108}, "O6": {"Vzz_1e21_V_per_m2": 1.82, "asymmetry": 0.24, "isotope": "17O", "quadrupole_coupling_size_MHz": 1.13, "highest_NQR_line_MHz": 0.334}, "O7": {"Vzz_1e21_V_per_m2": 2.46, "asymmetry": 0.43, "isotope": "17O", "quadrupole_coupling_size_MHz": 1.52, "highest_NQR_line_MHz": 0.442}, "O8": {"Vzz_1e21_V_per_m2": 2.41, "asymmetry": 0.4, "isotope": "17O", "quadrupole_coupling_size_MHz": 1.49, "highest_NQR_line_MHz": 0.434}, "O9": {"Vzz_1e21_V_per_m2": 0.63, "asymmetry": 0.79, "isotope": "17O", "quadrupole_coupling_size_MHz": 0.393, "highest_NQR_line_MHz": 0.108}, "O10": {"Vzz_1e21_V_per_m2": 0.76, "asymmetry": 0.88, "isotope": "17O", "quadrupole_coupling_size_MHz": 0.468, "highest_NQR_line_MHz": 0.126}, "O11": {"Vzz_1e21_V_per_m2": 1.0, "asymmetry": 0.33, "isotope": "17O", "quadrupole_coupling_size_MHz": 0.621, "highest_NQR_line_MHz": 0.183}, "O12": {"Vzz_1e21_V_per_m2": -4.45, "asymmetry": 0.35, "isotope": "17O", "quadrupole_coupling_size_MHz": 2.76, "highest_NQR_line_MHz": 0.808}, "O13": {"Vzz_1e21_V_per_m2": -4.25, "asymmetry": 0.53, "isotope": "17O", "quadrupole_coupling_size_MHz": 2.63, "highest_NQR_line_MHz": 0.752}, "O14": {"Vzz_1e21_V_per_m2": -4.79, "asymmetry": 0.22, "isotope": "17O", "quadrupole_coupling_size_MHz": 2.97, "highest_NQR_line_MHz": 0.881}, "O15": {"Vzz_1e21_V_per_m2": -5.28, "asymmetry": 0.19, "isotope": "17O", "quadrupole_coupling_size_MHz": 3.27, "highest_NQR_line_MHz": 0.974}, "O16": {"Vzz_1e21_V_per_m2": -3.85, "asymmetry": 0.53, "isotope": "17O", "quadrupole_coupling_size_MHz": 2.39, "highest_NQR_line_MHz": 0.682}, "O17": {"Vzz_1e21_V_per_m2": -3.98, "asymmetry": 0.54, "isotope": "17O", "quadrupole_coupling_size_MHz": 2.47, "highest_NQR_line_MHz": 0.704}, "O18": {"Vzz_1e21_V_per_m2": 3.59, "asymmetry": 0.57, "isotope": "17O", "quadrupole_coupling_size_MHz": 2.22, "highest_NQR_line_MHz": 0.631}, "O19": {"Vzz_1e21_V_per_m2": -2.7, "asymmetry": 0.62, "isotope": "17O", "quadrupole_coupling_size_MHz": 1.67, "highest_NQR_line_MHz": 0.47}, "O20": {"Vzz_1e21_V_per_m2": 2.86, "asymmetry": 0.65, "isotope": "17O", "quadrupole_coupling_size_MHz": 1.77, "highest_NQR_line_MHz": 0.496}, "O21": {"Vzz_1e21_V_per_m2": -2.68, "asymmetry": 0.49, "isotope": "17O", "quadrupole_coupling_size_MHz": 1.66, "highest_NQR_line_MHz": 0.477}, "O22": {"Vzz_1e21_V_per_m2": -2.68, "asymmetry": 0.89, "isotope": "17O", "quadrupole_coupling_size_MHz": 1.66, "highest_NQR_line_MHz": 0.447}, "O23": {"Vzz_1e21_V_per_m2": -2.96, "asymmetry": 0.88, "isotope": "17O", "quadrupole_coupling_size_MHz": 1.83, "highest_NQR_line_MHz": 0.495}, "O24": {"Vzz_1e21_V_per_m2": 0.85, "asymmetry": 0.65, "isotope": "17O", "quadrupole_coupling_size_MHz": 0.528, "highest_NQR_line_MHz": 0.148}, "O25": {"Vzz_1e21_V_per_m2": -3.99, "asymmetry": 0.36, "isotope": "17O", "quadrupole_coupling_size_MHz": 2.47, "highest_NQR_line_MHz": 0.724}, "O26": {"Vzz_1e21_V_per_m2": -1.57, "asymmetry": 0.31, "isotope": "17O", "quadrupole_coupling_size_MHz": 0.974, "highest_NQR_line_MHz": 0.287}, "O27": {"Vzz_1e21_V_per_m2": -2.82, "asymmetry": 0.69, "isotope": "17O", "quadrupole_coupling_size_MHz": 1.75, "highest_NQR_line_MHz": 0.487}, "O28": {"Vzz_1e21_V_per_m2": 2.75, "asymmetry": 0.93, "isotope": "17O", "quadrupole_coupling_size_MHz": 1.7, "highest_NQR_line_MHz": 0.455}, "O29": {"Vzz_1e21_V_per_m2": 2.83, "asymmetry": 0.93, "isotope": "17O", "quadrupole_coupling_size_MHz": 1.75, "highest_NQR_line_MHz": 0.468}, "O30": {"Vzz_1e21_V_per_m2": 3.28, "asymmetry": 0.3, "isotope": "17O", "quadrupole_coupling_size_MHz": 2.03, "highest_NQR_line_MHz": 0.598}, "O31": {"Vzz_1e21_V_per_m2": 3.33, "asymmetry": 0.36, "isotope": "17O", "quadrupole_coupling_size_MHz": 2.06, "highest_NQR_line_MHz": 0.604}}}, "ground_state": {"method": "r²SCAN", "program": "dft", "energy_above_hull_meV_per_atom": 61, "magnetic_order": "none"}, "notes_on_the_results": {"notes": ["At Ta1, Ta2, Ta3, Ta4, Ta5, Ta6, Ta7, Ta8, Ta9, Ta10, Ta11, Ta12, O1, O2, O3, O4, O5, O6, O7, O8, O9, O10, O11, O12, O13, O14, O15, O16, O17, O18, O19, O20, O21, O22, O23, O24, O25, O26, O27, O28, O29, O30 and O31, a coarser mesh of k-points may change the gradient by up to a quarter, or by 0.04 × 10²¹ V/m² where it is small.", "Where the asymmetry is near 1, Vzz's sign and axis say little."]}, "run_times": {"this_property": ["r²SCAN single point with electric field gradients, 2 runs (46 atoms): 67 s (96 k-points) and 69 s (168 k-points) on 16 vCPUs (AMD EPYC)."]}}